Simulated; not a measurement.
{"formula": "MoTeSe", "space_group": "R3m", "property": "second-order optical susceptibility", "method": {"name": "r²SCAN perturbation theory to third order, for the electrons at low frequency with the ions held, on the structure from r²SCAN+rVV10", "program": "The DFT code, with our own scripts for the figures over directions", "known_error": "In our tests on CdTe, ZnGeP₂, GaAs and ZnO, whose gaps in r²SCAN are under 1.5 eV, the largest entries were 1.2, 1.2, 1.35 and 3.2 times those measured with infrared light (ZnO's by Zu et al., arXiv:2304.14532), and a smaller entry was far rougher."}, "notes": ["The response has local fields but no excitons, and keeps r²SCAN's own gap, which is about 1.0 eV on its k-mesh, though a mesh can miss the band edges.", "d is half of χ⁽²⁾, in Voigt's notation with x along a and z along c. Symmetry, and Kleinman's at low frequency, gives the entries that aren't listed, and all change sign in the inverted crystal.", "A powder's d is Kurtz and Perry's root mean square over orientations, which ignores phase matching. The largest d is a size, without its sign.", "The values leave out spin–orbit coupling.", "The remaining notes are on the crystal's structure and ground state.", "Without spin–orbit coupling, a narrow gap in r²SCAN+rVV10 of a compound of Sb, Te, Hg or Tl can be too wide as well as too narrow."], "values": {"powder_d_pm_per_V": 15.4, "largest_d_with_pump_and_harmonic_polarised_alike_pm_per_V": 31.2, "light_polarised_for_that_d": "along c", "d_pm_per_V": {"d33": 31.2, "d22": 12.6, "d31": -4.89}, "refractive_indices_for_light_polarised": {"across c": 4.236, "along c": 2.801}, "miller_ratio_pm_per_V": 0.006}, "structure": {"cell": {"a": 3.426, "c": 20.349}, "sites": [["Mo", "3a", 0, 0, 0], ["Te", "3a", 0, 0, 0.4245], ["Se", "3a", 0, 0, 0.2547]], "relaxed_in": "r²SCAN+rVV10", "starting_structure": "a calculated one from the Open Quantum Materials Database"}, "ground_state": {"method": "r²SCAN+rVV10", "program": "dft", "energy_above_hull_meV_per_atom": 25, "magnetic_order": "none"}, "notes_on_the_results": {"notes": ["Miller's ratio is the powder's d over the cube of the mean linear susceptibility. The run bounds its own numerical error at 0.03 pm/V in an entry of d."]}, "run_times": {"this_property": ["r²SCAN DFPT Raman tensors and χ⁽²⁾ with their ground state (3 atoms, 7×7×7 k-mesh, 10×10×10 k-mesh for the density and further k-points of its own for the field's response): 2.0 min on 16 vCPUs (Intel Xeon)."]}}